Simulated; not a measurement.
{"material": "P-62m TaN(10-10) on Pm-3n W(110)", "family": "joints between two conductors", "design": {"substrate": "W Pm-3n", "film": "TaN", "fit": 1}, "method": "One abrupt interface between two stoichiometric slabs in vacuum, at 0 K, with the film strained to the substrate. Indices are on the axes of each space group's standard setting. Each crystal was relaxed beforehand in r²SCAN+rVV10 in VASP. The learned potential PET-MAD ranked its faces and endings, and with D3 chose the arrangement, and but for magnetic metals and some other magnets set the film's thinning and inner displacements and each slab's far face, which DFT holds as they are. r²SCAN+rVV10 in our DFT code (PAW, 480 eV, dipole correction) relaxed up to 6 Å on each side of the interface, and the same atoms of each slab alone, for up to three pairs of endings. The values are those of the pair with the highest work of separation less the cost of its two cuts, which is the potential's less what the bare slabs gain in DFT.", "check_against_measurements": {"summary": "The works were compared with published values for 30 pairs. The 6 pairs of solid elements, whose values rest on estimated surface energies, were 0.27 J/m² off (root mean square), but the 24 of a metal on a carbide, nitride or boride, mostly measured as liquid drops and then raised by 28% (the median by which the solid metals' calculated surface energies exceed their liquids' measured surface tensions), were 1.3 J/m² too high on average, and their differences hardly beat predicting none (1.15 against 1.26 J/m²). The work functions of 41 faces, nearly all of elements, were 0.31 eV off, and 0.11 eV too low on average. Works between other compounds, and the distance, are unchecked. About a fifth of the library was added after this comparison: most of its magnets, ordered alloys and semimetals, every crystal of over 24 atoms, and those with Pr, Nd or a noble gas.", "properties": {"work of separation": {"bar": "missed, with an error in a change of 1.18 J/m², against a bar of 0.45 and 1.44 for predicting no change", "least_change_taken_as_resolved": "1.45 J/m²"}, "contact potential": {"bar": "missed, with an error in a change of 0.41 eV, against a bar of 0.30 and 0.82 for predicting no change", "least_change_taken_as_resolved": "0.45 eV"}}}, "warnings": ["Nothing tests how far the two crystals would react in time, or whether this interface could be grown. Other faces, endings or oxygen contents can give very different values."], "substrate": {"formula": "W", "space_group": "Pm-3n", "lattice_lengths_A": [5.037, 5.037, 5.037], "face": "(110)", "cells_in_the_ending": 1, "outer_planes_before_relaxing": "W, W₂ at 0.9 Å, W₂ at 1.8 Å, W₂ at 2.7 Å (the cut goes through a plane of W₂, and leaves it partly filled, with W)", "bare_work_function_eV": 4.11}, "film": {"formula": "TaN", "space_group": "P-62m", "lattice_lengths_A": [5.193, 5.193, 2.905], "face": "(10-10)", "cells_in_the_ending": 1, "outer_planes_before_relaxing": "TaN, TaN at 1.8 Å", "on_the_relaxed_bare_face": "each element's outermost atom lies at a depth of 0.0 Å for N and 0.5 Å for Ta", "note": "The lattice lengths are the unstrained crystal's, and the bare levels the strained film's.", "bare_work_function_eV": 4.8}, "fit": "5 cells of TaN(10-10) on 2 of W(110), with [1-210] along [001], in 71.8 Å² and 154 atoms; the film is strained by −1.9% and −3.0% in the plane and +2.0% along its normal", "values": {"work_of_separation_J_per_m2": 5.25, "shortest_distance_across_A": 1.97, "contact_potential_eV": 0.68}, "standard_errors": {"work_of_separation_J_per_m2": 0.14, "contact_potential_eV": 0.48, "shortest_distance_across_A": 0.02}, "definitions": {"work_of_separation_J_per_m2": "The energy to part the interface into two relaxed slabs, with the film still strained.", "shortest_distance_across_A": "The shortest distance between an atom of the substrate and one of the film.", "contact_potential_eV": "The film's work function less the substrate's, on the bare faces that join.", "standard_errors": "Rough allowances for tied endings, a field in a slab, charge in r²SCAN's bands or a semimetal's gap on the k-mesh. They aren't statistical, and leave out the method's own error."}, "search": ["the learned potential PET-MAD, with D3's dispersion, relaxed 56 placings of 6 pairs of endings, and has a work of separation of 5.39 J/m² for this one", "W ends, before relaxing and in one cell of its face, in W, W₂ at 0.9 Å, W₂ at 1.8 Å, W₂ at 2.7 Å (the cut goes through a plane of W₂, and leaves it partly filled, with W)", "TaN ends, before relaxing and in one cell of its face, in TaN, TaN at 1.8 Å"], "other_endings": ["in the same DFT with TaN ending in TaN, TaN at 1.6 Å, TaN at 2.9 Å, which ranks 0.16 J/m² behind: contact potential −0.27 eV and work of separation 4.97 J/m², with a bare work function of 3.84 eV for TaN and N–W nearest across (its joined cell's furthest atom, of W, moved 1.02 Å)", "in the same DFT with TaN ending in TaN, TaN at 1.4 Å, TaN at 3.0 Å, which ranks 0.28 J/m² behind: contact potential +0.60 eV and work of separation 4.77 J/m², with a bare work function of 4.72 eV for TaN and N–W nearest across (its joined cell's furthest atom, of W, moved 0.36 Å)", "another pair of endings ties with the first, in this ranking or in the potential's alone, so its values could have come first"], "bonding": "shortest distance across 1.97 Å (N–W, the film's atom first); contacts within 1.17 times their covalent radii and 0.7 Å of both atoms' shortest: N–W 13.9 per nm² at 1.97–2.36 Å, Ta–W 8.4 per nm² at 2.58–3.10 Å", "structure": {"cell_A": [[5.037, 0.0, 0.0], [0.0, 14.247, 0.0], [0.0, 0.0, 40.96]], "symbols": "W W W W W W W W W W W W W W W W W W W W W W W W W W W W W W W W W W W W W W W W W W W W W W W W W W W W W W W W W W W W W W W W N Ta Ta N Ta N N Ta Ta N Ta N N Ta Ta N Ta N N Ta Ta N Ta N N Ta Ta N Ta N N Ta Ta N Ta N N Ta Ta N Ta N N Ta Ta N Ta N N Ta Ta N Ta N N Ta Ta N Ta N N Ta Ta N Ta N N Ta Ta N Ta N N Ta Ta N Ta N N Ta Ta N Ta N N Ta Ta N Ta N", "substrate_atoms": 64, "positions_from_the_learned_potential_A": [[0.01, 14.07, 6.72], [2.53, 6.5, 7.4], [0.01, 4.25, 7.58], [1.27, 1.75, 8.42], [3.78, 1.75, 8.42], [2.52, 4.45, 9.0], [0.0, 6.2, 9.12], [0.0, 3.55, 10.09], [2.52, 14.22, 10.07], [2.52, 2.7, 10.94], [5.03, 0.86, 10.96], [1.26, 5.33, 11.81], [3.78, 5.33, 11.81], [2.52, 0.89, 12.71], [0.0, 2.67, 12.71], [0.0, 0.0, 13.6], [2.52, 3.56, 13.6], [2.52, 6.23, 14.49], [0.0, 4.45, 14.49], [1.24, 1.78, 15.38], [3.76, 1.79, 15.38], [2.51, 4.45, 16.29], [5.03, 6.26, 16.27], [5.03, 3.6, 17.11], [2.48, 0.06, 17.17], [2.49, 2.61, 18.08], [4.95, 0.87, 18.03], [1.21, 5.37, 19.03], [3.74, 5.39, 18.87], [2.32, 0.74, 20.14], [4.95, 2.71, 19.58], [2.44, 3.6, 20.63], [0.01, 6.94, 6.72], [2.53, 13.63, 7.4], [0.01, 11.38, 7.58], [1.27, 8.88, 8.42], [3.78, 8.88, 8.42], [2.52, 11.57, 9.0], [0.0, 13.32, 9.12], [0.0, 10.67, 10.09], [2.52, 7.1, 10.07], [2.52, 9.83, 10.94], [5.03, 7.99, 10.96], [1.26, 12.46, 11.81], [3.78, 12.46, 11.81], [2.52, 8.01, 12.71], [0.0, 9.79, 12.71], [0.0, 7.12, 13.6], [2.52, 10.69, 13.6], [2.52, 13.36, 14.49], [0.0, 11.58, 14.49], [1.28, 8.89, 15.4], [3.79, 8.9, 15.39], [2.53, 11.57, 16.28], [0.01, 13.38, 16.23], [0.06, 10.71, 17.1], [2.51, 7.13, 17.2], [2.6, 9.7, 18.1], [0.04, 7.99, 18.11], [1.24, 12.69, 18.99], [3.77, 12.51, 18.76], [2.59, 7.87, 20.06], [0.15, 10.06, 19.59], [2.69, 10.78, 20.46], [1.23, 4.98, 34.24], [4.95, 6.4, 33.84], [2.23, 4.98, 32.52], [4.24, 4.98, 32.43], [4.77, 6.4, 30.91], [1.29, 4.98, 30.69], [3.8, 4.97, 29.66], [2.25, 6.4, 29.4], [4.74, 4.97, 27.86], [1.71, 4.98, 27.87], [2.24, 6.4, 26.34], [3.8, 4.96, 26.08], [1.3, 4.97, 25.04], [4.76, 6.4, 24.84], [2.19, 5.0, 23.17], [4.19, 5.06, 23.36], [4.69, 6.43, 21.67], [1.16, 5.05, 21.32], [1.23, 7.82, 34.24], [4.95, 9.25, 33.84], [2.23, 7.83, 32.52], [4.24, 7.82, 32.43], [4.77, 9.25, 30.91], [1.29, 7.82, 30.69], [3.8, 7.82, 29.66], [2.25, 9.25, 29.4], [4.74, 7.82, 27.86], [1.71, 7.83, 27.87], [2.24, 9.25, 26.35], [3.79, 7.82, 26.1], [1.3, 7.83, 25.06], [4.76, 9.25, 24.87], [2.15, 7.81, 23.16], [4.17, 7.75, 23.4], [4.58, 9.22, 22.02], [1.11, 7.86, 21.42], [1.23, 10.67, 34.24], [4.95, 12.1, 33.84], [2.23, 10.68, 32.52], [4.24, 10.67, 32.43], [4.77, 12.1, 30.91], [1.29, 10.67, 30.69], [3.8, 10.67, 29.66], [2.25, 12.1, 29.4], [4.74, 10.67, 27.86], [1.71, 10.68, 27.87], [2.24, 12.11, 26.33], [3.79, 10.69, 26.09], [1.28, 10.68, 25.08], [4.77, 12.11, 24.81], [2.18, 10.67, 23.24], [4.19, 10.7, 23.43], [4.76, 12.08, 21.78], [1.04, 10.53, 21.52], [1.23, 13.52, 34.24], [4.95, 0.7, 33.84], [2.23, 13.52, 32.52], [4.24, 13.52, 32.43], [4.77, 0.7, 30.91], [1.29, 13.52, 30.69], [3.8, 13.52, 29.66], [2.25, 0.7, 29.4], [4.74, 13.52, 27.86], [1.71, 13.53, 27.87], [2.25, 0.7, 26.31], [3.81, 13.53, 26.06], [1.33, 13.53, 24.96], [4.77, 0.69, 24.78], [2.16, 13.51, 23.01], [4.18, 13.52, 23.24], [4.67, 0.69, 21.68], [1.13, 13.53, 21.12], [1.23, 2.13, 34.24], [4.95, 3.55, 33.84], [2.23, 2.13, 32.52], [4.24, 2.13, 32.43], [4.77, 3.55, 30.91], [1.29, 2.13, 30.69], [3.8, 2.12, 29.66], [2.25, 3.55, 29.4], [4.74, 2.12, 27.86], [1.71, 2.13, 27.87], [2.25, 3.55, 26.33], [3.81, 2.12, 26.07], [1.31, 2.12, 25.02], [4.77, 3.55, 24.83], [2.19, 2.1, 23.15], [4.21, 2.08, 23.32], [4.75, 3.61, 22.01], [1.15, 2.12, 21.3]], "relaxed_positions_A": [[0.01, 14.07, 6.72], [2.53, 6.5, 7.4], [0.01, 4.25, 7.58], [1.27, 1.75, 8.42], [3.78, 1.75, 8.42], [2.52, 4.45, 9.0], [0.0, 6.2, 9.12], [0.0, 3.55, 10.09], [2.52, 14.22, 10.07], [2.52, 2.7, 10.94], [5.03, 0.86, 10.96], [1.26, 5.33, 11.81], [3.78, 5.33, 11.81], [2.52, 0.89, 12.71], [0.0, 2.67, 12.71], [0.0, 0.0, 13.6], [2.52, 3.56, 13.6], [2.52, 6.23, 14.49], [0.0, 4.45, 14.49], [1.24, 1.79, 15.39], [3.76, 1.79, 15.38], [2.52, 4.46, 16.29], [5.03, 6.26, 16.27], [5.04, 3.59, 17.13], [2.49, 0.05, 17.18], [2.5, 2.62, 18.09], [4.97, 0.86, 18.04], [1.21, 5.39, 19.03], [3.74, 5.39, 18.91], [2.29, 0.74, 20.09], [4.94, 2.71, 19.59], [2.45, 3.59, 20.65], [0.01, 6.94, 6.72], [2.53, 13.63, 7.4], [0.01, 11.38, 7.58], [1.27, 8.88, 8.42], [3.78, 8.88, 8.42], [2.52, 11.57, 9.0], [0.0, 13.32, 9.12], [0.0, 10.67, 10.09], [2.52, 7.1, 10.07], [2.52, 9.83, 10.94], [5.03, 7.99, 10.96], [1.26, 12.46, 11.81], [3.78, 12.46, 11.81], [2.52, 8.01, 12.71], [0.0, 9.79, 12.71], [0.0, 7.12, 13.6], [2.52, 10.69, 13.6], [2.52, 13.36, 14.49], [0.0, 11.58, 14.49], [1.27, 8.89, 15.38], [3.79, 8.9, 15.39], [2.54, 11.58, 16.29], [0.0, 13.37, 16.24], [0.05, 10.71, 17.12], [2.51, 7.12, 17.21], [2.58, 9.7, 18.07], [0.04, 7.99, 18.08], [1.23, 12.68, 19.02], [3.75, 12.52, 18.88], [2.56, 7.83, 20.11], [0.13, 10.05, 19.58], [2.71, 10.66, 20.46], [1.2, 4.96, 34.25], [4.93, 6.39, 33.85], [2.21, 4.96, 32.52], [4.21, 4.96, 32.44], [4.75, 6.38, 30.92], [1.27, 4.96, 30.69], [3.78, 4.96, 29.66], [2.22, 6.39, 29.4], [4.72, 4.95, 27.87], [1.69, 4.97, 27.87], [2.21, 6.38, 26.36], [3.75, 4.95, 26.09], [1.25, 4.96, 25.08], [4.73, 6.38, 24.86], [2.19, 5.0, 23.22], [4.2, 5.03, 23.37], [4.66, 6.41, 21.69], [1.18, 5.04, 21.37], [1.2, 7.81, 34.25], [4.93, 9.23, 33.85], [2.21, 7.81, 32.52], [4.21, 7.81, 32.44], [4.75, 9.23, 30.92], [1.27, 7.81, 30.69], [3.78, 7.81, 29.66], [2.22, 9.24, 29.4], [4.72, 7.8, 27.87], [1.69, 7.81, 27.87], [2.2, 9.24, 26.36], [3.74, 7.81, 26.1], [1.24, 7.81, 25.1], [4.72, 9.23, 24.87], [2.17, 7.78, 23.25], [4.18, 7.74, 23.39], [4.64, 9.18, 21.99], [1.14, 7.81, 21.51], [1.2, 10.66, 34.25], [4.93, 12.08, 33.85], [2.21, 10.66, 32.52], [4.21, 10.66, 32.44], [4.75, 12.08, 30.92], [1.27, 10.66, 30.69], [3.78, 10.66, 29.66], [2.22, 12.08, 29.4], [4.72, 10.65, 27.87], [1.69, 10.66, 27.87], [2.21, 12.09, 26.34], [3.74, 10.68, 26.09], [1.23, 10.67, 25.11], [4.73, 12.09, 24.81], [2.19, 10.67, 23.29], [4.2, 10.68, 23.39], [4.74, 12.07, 21.77], [1.07, 10.57, 21.55], [1.2, 13.51, 34.25], [4.93, 0.69, 33.85], [2.21, 13.51, 32.52], [4.21, 13.51, 32.44], [4.75, 0.69, 30.92], [1.27, 13.51, 30.69], [3.78, 13.51, 29.66], [2.22, 0.69, 29.4], [4.72, 13.5, 27.87], [1.69, 13.51, 27.87], [2.21, 0.68, 26.33], [3.76, 13.51, 26.06], [1.27, 13.52, 25.0], [4.73, 0.68, 24.78], [2.17, 13.49, 23.1], [4.19, 13.51, 23.23], [4.7, 0.68, 21.66], [1.16, 13.5, 21.19], [1.2, 2.11, 34.25], [4.93, 3.54, 33.85], [2.21, 2.11, 32.52], [4.21, 2.11, 32.44], [4.75, 3.54, 30.92], [1.27, 2.11, 30.69], [3.78, 2.11, 29.66], [2.22, 3.54, 29.4], [4.72, 2.1, 27.87], [1.69, 2.12, 27.87], [2.21, 3.53, 26.35], [3.76, 2.09, 26.07], [1.26, 2.1, 25.04], [4.74, 3.53, 24.85], [2.18, 2.08, 23.19], [4.21, 2.07, 23.31], [4.75, 3.62, 22.0], [1.17, 2.11, 21.35]], "largest_force_eV_per_A": 0.052}, "run_times": ["structure search with the learned potential PET-MAD and D3 (154 atoms): 305 s on 16 vCPUs (Intel Xeon).", "r²SCAN+rVV10 relaxation of a slab in our DFT code, 7 runs (64 to 154 atoms): 120 to 1,006 s each on 16 vCPUs (AMD EPYC, Intel Xeon).", "r²SCAN+rVV10 single point of a slab in our DFT code, 7 runs (64 to 154 atoms): 50 to 284 s each on 16 vCPUs (AMD EPYC)."]}